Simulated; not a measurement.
{"formula": "BaEuH2Br2", "space_group": "P4mm", "property": "Bader charges", "method": {"name": "r²SCAN, with Bader's analysis of the density", "program": "our DFT code", "known_error": "In our tests on over 100 crystals, our DFT code's and VASP's mean charges of an element differed by 0.01 e in the median, and by about 0.3 e at most, in perchlorates, where our DFT code's match a calculation with all the electrons."}, "notes": ["A Bader charge is not an oxidation state: in a salt it's usually smaller, and in an alloy it also counts how the atoms share the space.", "Our own script averages the atoms' charges, and gives any maximum of the density on a bond between two like atoms of a non-metal or metalloid to those atoms.", "The remaining notes are on the crystal's structure and ground state.", "r²SCAN can make the volume of a compound of divalent Eu 5% too small.", "r²SCAN puts europium's filled 4f states too high, so the real gap may be much wider than r²SCAN's.", "r²SCAN can choose the wrong magnetic order, or give one to a crystal that really has none."], "caution": "The crystal's structure or ground state is in some doubt; see the notes after the results.", "values": {"mean_charges_e": {"Ba": 1.48, "Eu": 1.51, "H": -0.71, "Br": -0.79}, "mean_basin_volumes_Å3": {"Ba": 25.6, "Eu": 21.3, "H": 11.5, "Br": 34.6}}, "structure": {"cell": {"a": 4.352, "c": 7.342}, "sites": [["Ba", "1a", 0, 0, 0], ["Eu", "1b", 0.5, 0.5, 0.3827], ["H", "2c", 0.5, 0, 0.2039], ["Br", "1a", 0, 0, 0.5275], ["Br", "1b", 0.5, 0.5, 0.8314]], "relaxed_in": "r²SCAN", "starting_structure": "a calculated one from the Open Quantum Materials Database"}, "ground_state": {"method": "r²SCAN", "program": "our DFT code", "energy_above_hull_meV_per_atom": 23, "magnetic_order": "antiferromagnetic", "kind_of_order_is_decided_in_this_method": false}, "notes_on_the_results": {"notes": ["The remaining notes are on the crystal's structure and ground state.", "The magnetic order is undecided, since the lowest states are too close to rank with confidence.", "The gap depends on the order: in r²SCAN and on the same k-points, another state, with a net moment of 7.0 μB per formula unit, has a gap that is 0.08 eV narrower."]}, "run_times": {"this_property": ["Our DFT code, r²SCAN single point with Bader charges (12 atoms, 144 k-points, spin-polarised): 84 s on 4 vCPUs (Intel Xeon)."]}}